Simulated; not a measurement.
{"formula": "Sr2Au7In2", "space_group": "C2/m", "property": "orbital make-up of the electronic states", "method": {"name": "r²SCAN, with Löwdin's projections of the states", "program": "our DFT code", "known_error": "In our tests on 61 crystals, our DFT code and VASP agreed within 0.05 eV on a centre and 1 point on a share nine times in ten, but another choice of orbitals often changes a share by 10 to 60% of itself, and typically moves a centre by 0.1 eV, or by 0.3 for an early metal's d and 0.7 for a metal's p."}, "notes": ["Our DFT code projects the states on free atoms' orbitals, made orthogonal by Löwdin's method, and our own script averages over energy, so counts and shares are approximate.", "A shell's centre is the mean energy of the middle 80% of its filled states, over all its element's atoms, and its marks are the means around their 10% and 90% points. Its count includes its share of the bonds, so a formally empty shell has one too.", "Energies are from the Fermi level, and states are counted down to −12 eV, or −17 for In 5s and In 5p. A shell may have gaps between its marks, so its centre is a mean and needn't be a level. Weight in a distant band can pull a mark far out, and the centre too.", "Densities of states are of both spins, and are converged to about 5%, except beside narrow peaks and in dips. Those at the Fermi level are averaged over about 0.1 eV, so beside a steep edge they take in its tail.", "The rest of the states lies in shells that aren't named, such as most elements' outer s, or in no orbital, as between the atoms. Most metals' empty p shells aren't projected on, so their neighbours' counts and shares take in part of that weight.", "The empty d shell of Sr is projected on for the shares, and not for the counts.", "The d shell of Sr is wide enough to take in part of the neighbours' states, so its weight at the Fermi level can be too high.", "These states are calculated without spin–orbit coupling, which would split Au 5d and In 5p."], "values": {"filled_shells": {"Au 5d": {"electrons_per_atom": 9.7, "centre_eV": -4.58, "lower_mark_eV": -6.0, "upper_mark_eV": -3.2}, "In 5s": {"electrons_per_atom": 1.5, "centre_eV": -5.64, "lower_mark_eV": -8.3, "upper_mark_eV": -1.1}, "In 5p": {"electrons_per_atom": 2.4, "centre_eV": -3.22, "lower_mark_eV": -6.5, "upper_mark_eV": -0.4}}, "states_at_the_fermi_level_per_eV_per_atom": 0.32, "mean_states_per_eV_per_atom_in_ranges_from_the_fermi_level": {"−1.5 to 0 eV": 0.32, "−0.3 to 0 eV": 0.33, "0 to 0.3 eV": 0.38, "0 to 1.5 eV": 0.39}, "shares_at_the_fermi_level_percent": {"In 5p": 27, "Sr 4d": 22, "Au 5d": 13, "In 5s": 5, "the rest": 32}, "states_at_the_fermi_level_per_eV_per_atom_of_its_element": {"Sr 4d": 0.4, "Au 5d": 0.069, "In 5s": 0.089, "In 5p": 0.48}}, "structure": {"cell": {"a": 10.657, "b": 9.397, "c": 5.668, "beta": 117.49}, "sites": [["Sr", "4g", 0, 0.2269, 0], ["Au", "2c", 0, 0, 0.5], ["Au", "4i", 0.264, 0, 0.0192], ["Au", "8j", 0.1617, 0.247, 0.6529], ["In", "4i", 0.3038, 0, 0.5491]], "relaxed_in": "r²SCAN", "starting_structure": "a calculated one from the Alexandria database"}, "ground_state": {"method": "r²SCAN", "program": "our DFT code", "energy_above_hull_meV_per_atom": 59, "magnetic_order": "none"}, "notes_on_the_results": {"notes": ["Within 1.5 eV of the Fermi level the density of states, per eV and atom and averaged over about 0.1 eV, is highest (0.48) at +0.40 eV. Within 1.5 eV of the Fermi level it is lowest (0.29) at the lower end of that range."]}, "run_times": {"this_property": ["Our DFT code, r²SCAN single point with density of states, 2 runs (11 atoms, 252 k-points, 1,300-point k-mesh for the density of states): 82 s to 1.7 min each on 16 vCPUs (Intel Xeon).", "Of these, the runs added for the analysis of the shells (methods run: r²SCAN) used 22 vCPU-minutes.", "Of these, the runs added for the analysis of the Fermi level (methods run: r²SCAN) used 28 vCPU-minutes.", "A calculation may also rest on runs that weren't added for it."]}}